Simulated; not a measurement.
{"material": "amorphous SiO₂/largely crystalline HfO₂ with an oxide layer of 75% Lu and 25% Ho", "family": "dipole layers between amorphous silica and largely crystalline hafnia", "design": {"dopant": "Ho", "codopant": "Lu", "share": 75}, "added_cations_1e14_per_cm2": {"Ho": 1.81, "Lu": 5.44}, "method": "Learned potentials made this structure. NEP89 quenched the two films, and PET-MAD relaxed them, and then, with every mass set to 25 u, melted the middle of the stack at 5000 K, held it at 3200 K for 4.5 ps, cooled it to 1400 K in 9 ps and then to 100 K, and relaxed it. r²SCAN in our DFT code at 500 eV (PAW, Γ point, dipole correction) then relaxed it for up to 12 steps, towards 0.12 eV/Å. Atoms tagged 0 stayed where the potentials put them, and those tagged 2 moved as one body. The undoped stacks' and crystalline oxides' values were calculated beforehand in our DFT code, with the same PAW files. A threshold shift is the vacuum step of a blank, which is the same stack with a layer of HfO₂, less this stack's. The learned potential is poor for open 4f shells, so it melted Y in place of Ho, and only the DFT relaxation tells the two apart. There Ho is trivalent, with its 4f electrons held in the core, so their levels are left out of the gap.", "check_against_measurements": "This method missed its check: for six elements, differences between mean shifts were 0.32 V off, where 0.25 was allowed and predicting no change gives 0.44. That supports a large change's direction, and not its size. The other quantities are unchecked. No measured shift was compared for Ho. No measured shift was compared for Lu.", "limits": "There is no silicon channel, gate metal or fixed charge, and the layer was put at the interface by hand. The potentials have no explicit long-range electrostatics. PET-MAD's energies favour large dipoles more than r²SCAN's do, so it probably exaggerates differences between layers. The slab's free faces can set its gap. The melt's height is fixed by an assumed volume for each oxide, which the added thickness mostly repeats.", "note": "This is one small glass. Its step scatters from glass to glass by 0.6 to 1.2 V, depending on the layer, so only the mean of many is a prediction. A state's shares are as our DFT code divides it among the atoms, and another division would give other shares.", "caution": "Some of these results are doubtful; see the notes after them.", "zero_of_the_shifts": "The blank only adds HfO₂ to HfO₂, which should shift nothing, yet its vacuum step lies 0.26 ± 0.05 V from that of the stack with no layer, for an unknown cause. So the zero of these shifts is unsure by about that much, and those from the blank were mostly more negative than the measured ones. This layer's mean shift is negative from the blank and positive from the stack with no layer, so the calculation doesn't show which way it moves a threshold.", "threshold_shift_of_all_cells_V": {"mean": -0.136, "standard_error": 0.077, "cells": 128, "mean_from_the_stack_with_no_layer": 0.129}, "r2SCAN": {"vacuum_step_hafnia_less_silica_eV": -0.788, "slab_gap_eV": 4.048, "highest_filled_state_shares": {"O": 0.91, "Si": 0.0, "Hf": 0.04, "Lu": 0.05, "Ho": 0.0}, "lowest_empty_state_shares": {"O": 0.41, "Si": 0.0, "Hf": 0.59, "Lu": 0.0, "Ho": 0.0}, "threshold_shift_V": -0.805, "largest_force_left_eV_per_angstrom": 0.096, "dopants": {"Ho": {"effective_coordination_number": 4.27, "oxygen_bond_angstrom": 2.201, "share_of_its_oxygens_on_Si": 0.56, "share_of_its_oxygens_on_Hf": 0.44}, "Lu": {"effective_coordination_number": 5.14, "oxygen_bond_angstrom": 2.23, "share_of_its_oxygens_on_Si": 0.5, "share_of_its_oxygens_on_Hf": 0.5}}, "Si_O_Si_bridges": 42, "oxygens_on_one_Si": 12, "O_O_bonds": 0}, "structure_from_the_learned_potentials": {"cell_angstrom": [10.5, 10.5, 29.0], "elements": "O O O Si O O Si O O Si Si Si O O Si Si O Si O Si O Si Si Si O O Si O Si O O O Si Si O O Si O O Si O O Si O O O O O O O O O O Si O Si Si O O Si O O O O O O O O Si O O O O O O O Hf Hf Hf Hf Hf Hf O Hf O Hf O O O O Hf O Hf O O O Hf O O Hf O O O O O O Hf Hf O O O O Hf Hf O O O O O O O O O O Hf O O O O O Hf Hf Hf Hf O Hf O Hf O O O O O Hf O Lu Lu O O O O Lu Ho Lu O Lu O O Lu O O O O Ho", "tags": "10010000100000111011110111110010001010000100001011110011000110000111010121122221211111121222112222112211111121212121211121222121221122221212122111111111111111111111", "positions_angstrom": [[6.869, 3.43, 14.649], [1.394, 6.51, 7.398], [8.62, 4.161, 5.14], [0.899, 6.933, 11.032], [8.257, 10.079, 8.68], [5.277, 7.773, 5.612], [3.845, 8.242, 6.18], [9.301, 0.424, 6.578], [4.918, 8.508, 9.961], [4.896, 7.31, 8.891], [1.675, 0.043, 8.766], [8.517, 4.153, 8.268], [9.757, 8.275, 7.312], [2.667, 0.768, 7.729], [8.103, 9.998, 10.319], [6.254, 2.029, 10.788], [6.313, 2.789, 12.227], [6.628, 7.547, 6.466], [4.512, 5.936, 9.644], [0.611, 9.933, 11.491], [4.682, 1.758, 10.216], [8.617, 6.61, 13.878], [4.367, 3.67, 6.183], [5.686, 8.525, 11.395], [8.023, 1.174, 13.781], [0.006, 5.726, 11.592], [9.058, 4.962, 11.344], [0.799, 8.326, 11.855], [2.022, 5.938, 6.015], [6.277, 7.185, 8.033], [9.611, 10.075, 10.9], [3.202, 4.806, 6.048], [3.911, 0.792, 6.718], [8.727, 9.536, 7.23], [6.549, 2.883, 9.425], [3.847, 7.892, 7.784], [6.715, 2.08, 13.727], [3.892, 2.138, 5.76], [4.679, 3.568, 7.772], [0.535, 7.675, 8.118], [0.061, 2.708, 6.309], [9.235, 3.576, 12.097], [7.195, 4.681, 5.811], [7.486, 8.92, 6.398], [1.434, 8.998, 8.362], [0.747, 5.16, 5.298], [9.145, 8.133, 13.934], [3.81, 9.864, 5.937], [0.206, 7.138, 9.586], [7.281, 8.716, 10.975], [5.122, 9.625, 12.361], [1.807, 4.72, 13.579], [7.202, 4.192, 7.348], [10.064, 4.243, 5.96], [8.093, 5.925, 12.366], [3.997, 6.066, 11.187], [5.148, 2.332, 8.701], [7.341, 6.294, 5.749], [0.371, 0.977, 8.565], [3.226, 4.026, 13.405], [1.787, 10.456, 10.421], [2.702, 7.331, 5.426], [9.688, 4.899, 7.411], [8.979, 2.593, 8.385], [5.714, 4.137, 5.333], [2.49, 6.617, 11.082], [4.073, 4.688, 12.011], [8.539, 4.862, 9.782], [9.943, 1.676, 7.433], [5.202, 6.966, 11.956], [5.21, 1.019, 7.714], [7.221, 0.76, 10.818], [9.955, 0.844, 23.86], [8.172, 8.63, 19.076], [6.202, 6.782, 19.772], [1.206, 3.237, 21.844], [2.959, 4.654, 22.325], [1.206, 1.991, 23.432], [8.212, 7.236, 23.435], [8.443, 6.746, 19.742], [6.458, 4.655, 22.324], [8.355, 3.141, 19.674], [6.691, 0.926, 16.709], [9.729, 8.89, 17.764], [8.286, 6.172, 17.829], [3.912, 9.05, 16.21], [1.219, 9.25, 18.301], [8.217, 8.485, 21.852], [5.514, 8.776, 17.887], [1.208, 5.764, 22.045], [9.959, 9.9, 22.338], [1.21, 8.486, 21.852], [1.536, 3.359, 19.458], [9.642, 5.527, 14.554], [9.962, 8.532, 23.814], [2.957, 8.534, 23.808], [8.207, 1.989, 23.43], [2.956, 3.287, 23.8], [3.243, 9.668, 20.167], [2.404, 0.289, 18.705], [9.956, 3.285, 23.805], [4.707, 0.516, 22.041], [10.188, 2.439, 19.534], [1.171, 5.01, 18.169], [3.513, 6.879, 19.24], [3.161, 4.433, 20.181], [4.839, 8.397, 19.771], [4.886, 5.306, 19.068], [4.709, 5.768, 22.037], [2.687, 9.624, 14.729], [6.455, 3.285, 23.796], [9.396, 4.856, 20.144], [2.956, 9.902, 22.334], [10.067, 1.732, 17.18], [2.962, 6.091, 23.853], [0.189, 7.378, 16.64], [8.21, 0.512, 22.046], [1.441, 1.967, 17.87], [5.644, 5.37, 17.267], [8.005, 8.963, 16.599], [2.957, 0.846, 23.856], [3.747, 0.175, 17.382], [1.205, 0.514, 22.047], [4.705, 3.242, 21.841], [6.457, 9.903, 22.333], [2.927, 7.5, 16.77], [6.459, 6.092, 23.852], [5.538, 8.544, 15.254], [8.213, 3.237, 21.844], [8.21, 5.765, 22.041], [7.076, 10.293, 18.382], [4.951, 2.375, 19.993], [4.706, 1.992, 23.426], [4.71, 7.238, 23.431], [9.958, 6.09, 23.857], [9.959, 4.652, 22.329], [4.726, 3.25, 18.289], [1.209, 7.237, 23.436], [2.953, 1.849, 19.945], [6.46, 8.534, 23.805], [4.357, 4.44, 14.48], [4.708, 8.49, 21.849], [6.455, 0.845, 23.854], [1.654, 7.07, 18.25], [2.999, 2.463, 13.14], [9.891, 5.228, 16.756], [0.029, 3.711, 13.772], [8.353, 3.27, 17.64], [0.919, 0.091, 12.917], [9.047, 0.363, 18.348], [6.777, 1.694, 19.433], [0.528, 9.214, 14.594], [3.536, 0.43, 13.161], [6.318, 3.084, 16.77], [6.327, 4.177, 20.183], [6.036, 5.059, 13.45], [10.326, 7.362, 19.271], [7.193, 6.411, 14.687], [6.641, 7.199, 16.706], [6.188, 9.856, 20.226], [10.294, 3.191, 15.828], [10.348, 10.485, 16.128], [5.46, 1.141, 14.179], [7.126, 10.025, 14.903]]}, "structure_after_r2SCAN": {"cell_angstrom": [10.5, 10.5, 29.0], "elements": "O O O Si O O Si O O Si Si Si O O Si Si O Si O Si O Si Si Si O O Si O Si O O O Si Si O O Si O O Si O O Si O O O O O O O O O O Si O Si Si O O Si O O O O O O O O Si O O O O O O O Hf Hf Hf Hf Hf Hf O Hf O Hf O O O O Hf O Hf O O O Hf O O Hf O O O O O O Hf Hf O O O O Hf Hf O O O O O O O O O O Hf O O O O O Hf Hf Hf Hf O Hf O Hf O O O O O Hf O Lu Lu O O O O Lu Ho Lu O Lu O O Lu O O O O Ho", "tags": "10010000100000111011110111110010001010000100001011110011000110000111010121122221211111121222112222112211111121212121211121222121221122221212122111111111111111111111", "positions_angstrom": [[6.979, 3.276, 14.529], [1.394, 6.51, 7.398], [8.62, 4.161, 5.14], [0.911, 6.926, 11.014], [8.257, 10.079, 8.68], [5.277, 7.773, 5.612], [3.845, 8.242, 6.18], [9.301, 0.424, 6.578], [4.912, 8.537, 9.919], [4.896, 7.31, 8.891], [1.675, 0.043, 8.766], [8.517, 4.153, 8.268], [9.757, 8.275, 7.312], [2.667, 0.768, 7.729], [8.092, 9.976, 10.316], [6.265, 2.016, 10.737], [6.352, 2.798, 12.149], [6.628, 7.547, 6.466], [4.544, 5.936, 9.655], [0.604, 9.932, 11.482], [4.672, 1.787, 10.21], [8.693, 6.405, 13.742], [4.367, 3.67, 6.183], [5.624, 8.577, 11.377], [7.904, 0.952, 13.524], [0.067, 5.676, 11.545], [9.161, 4.836, 11.283], [0.824, 8.319, 11.852], [2.022, 5.938, 6.015], [6.277, 7.185, 8.033], [9.605, 10.029, 10.887], [3.202, 4.806, 6.048], [3.911, 0.792, 6.718], [8.727, 9.536, 7.23], [6.562, 2.865, 9.381], [3.847, 7.892, 7.784], [6.687, 1.955, 13.608], [3.892, 2.138, 5.76], [4.679, 3.568, 7.772], [0.535, 7.675, 8.118], [0.061, 2.708, 6.309], [9.476, 3.422, 11.916], [7.195, 4.681, 5.811], [7.486, 8.92, 6.398], [1.434, 8.998, 8.362], [0.747, 5.16, 5.298], [9.194, 7.935, 13.75], [3.81, 9.864, 5.937], [0.193, 7.154, 9.585], [7.242, 8.731, 11.007], [5.003, 9.721, 12.254], [1.91, 4.978, 13.662], [7.202, 4.192, 7.348], [10.064, 4.243, 5.96], [8.128, 5.723, 12.264], [4.003, 6.092, 11.19], [5.148, 2.332, 8.701], [7.341, 6.294, 5.749], [0.371, 0.977, 8.565], [3.213, 4.103, 13.424], [1.78, 10.462, 10.416], [2.702, 7.331, 5.426], [9.688, 4.899, 7.411], [8.979, 2.593, 8.385], [5.714, 4.137, 5.333], [2.501, 6.629, 11.024], [4.074, 4.709, 12.015], [8.557, 4.839, 9.758], [9.943, 1.676, 7.433], [5.168, 7.027, 11.945], [5.21, 1.019, 7.714], [7.21, 0.747, 10.758], [9.956, 0.574, 23.547], [8.193, 8.404, 18.827], [6.215, 6.549, 19.472], [1.207, 2.968, 21.531], [2.96, 4.385, 22.012], [1.207, 1.722, 23.119], [8.213, 6.967, 23.122], [8.472, 6.525, 19.479], [6.459, 4.386, 22.012], [8.377, 2.906, 19.358], [6.765, 0.658, 16.382], [9.758, 8.651, 17.513], [8.323, 5.959, 17.572], [4.007, 8.865, 15.925], [1.265, 9.006, 17.995], [8.218, 8.216, 21.54], [5.528, 8.552, 17.593], [1.209, 5.495, 21.732], [9.96, 9.631, 22.025], [1.21, 8.217, 21.539], [1.565, 3.114, 19.132], [9.715, 5.303, 14.353], [9.963, 8.263, 23.502], [2.958, 8.265, 23.495], [8.208, 1.72, 23.117], [2.957, 3.018, 23.487], [3.25, 9.422, 19.865], [2.429, 0.054, 18.399], [9.958, 3.016, 23.492], [4.708, 0.247, 21.728], [10.21, 2.204, 19.208], [1.197, 4.774, 17.848], [3.535, 6.651, 18.878], [3.157, 4.203, 19.886], [4.837, 8.162, 19.468], [4.889, 5.06, 18.793], [4.71, 5.499, 21.724], [2.762, 9.547, 14.509], [6.456, 3.016, 23.483], [9.408, 4.61, 19.839], [2.956, 9.633, 22.021], [10.092, 1.492, 16.883], [2.963, 5.822, 23.54], [0.225, 7.189, 16.319], [8.21, 0.243, 21.733], [1.473, 1.718, 17.558], [5.703, 5.1, 17.023], [8.035, 8.725, 16.37], [2.958, 0.577, 23.543], [3.826, -0.023, 17.14], [1.206, 0.245, 21.734], [4.706, 2.973, 21.529], [6.458, 9.634, 22.021], [2.949, 7.335, 16.395], [6.46, 5.823, 23.54], [5.613, 8.345, 14.953], [8.214, 2.968, 21.531], [8.211, 5.496, 21.728], [7.112, 10.054, 18.089], [4.948, 2.106, 19.688], [4.707, 1.723, 23.113], [4.711, 6.969, 23.119], [9.959, 5.821, 23.545], [9.96, 4.383, 22.017], [4.66, 3.015, 18.015], [1.21, 6.968, 23.123], [2.956, 1.599, 19.664], [6.461, 8.265, 23.492], [4.446, 4.231, 14.434], [4.709, 8.221, 21.536], [6.456, 0.576, 23.541], [1.684, 6.838, 17.874], [2.616, 2.606, 13.131], [9.888, 4.936, 16.498], [0.369, 3.518, 13.546], [8.402, 3.063, 17.332], [0.916, 0.09, 12.898], [9.075, 0.13, 18.076], [6.781, 1.49, 19.034], [0.642, 8.889, 14.451], [3.435, 0.52, 13.096], [6.301, 2.827, 16.555], [6.33, 3.914, 19.881], [6.104, 4.89, 13.352], [10.359, 7.123, 18.95], [7.28, 6.223, 14.56], [6.677, 6.962, 16.524], [6.176, 9.65, 19.917], [10.388, 2.944, 15.538], [10.366, 10.235, 15.868], [5.311, 1.218, 14.05], [7.227, 9.77, 14.68]]}, "notes_on_the_results": {"known_limit": "Where our DFT code holds a lanthanide's 4f shell in the core, it uses pslibrary's PAW files with an added f projector. That projector was set by agreement with VASP, so a repeat in VASP isn't wholly independent. "}, "run_times": ["melt and quench of 2 cells with the learned potential PET-MAD, 64 runs (164 atoms): 2,231 to 6,120 s each on 4 vCPUs (AMD EPYC, Intel Xeon).", "r²SCAN relaxation in our DFT code, 128 runs (164 atoms): 119 to 1,340 s each on 16 vCPUs (AMD EPYC, Intel Xeon).", "HSE06 single point in our DFT code, 4 runs (164 atoms): 562 to 1,025 s each on 16 vCPUs (AMD EPYC, Intel Xeon)."]}